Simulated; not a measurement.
{"formula": "CrSnO4", "space_group": "Cmmm", "property": "magnetic ground state among collinear orders", "method": {"name": "r²SCAN", "program": "dft", "known_error": "On oxides and halides that come out as metals without a U in our tests, it told rightly whether a magnet has a net moment or is an antiferromagnet in 25 of 44, and gave moments to 32 of 38 that have no magnetic order. Its competing phases and elements may have used any of our builds. Put on one zero, their energies agreed within 0.13 meV per atom in nine of ten, but about one magnetic run in fifty ended in another state."}, "notes": ["The moments are spins alone, and a site's is that within a sphere whose radius is about 0.4 of its atom's shortest bond.", "A label such as O2 counts that element's sites, in the structure's order.", "The values with spin–orbit coupling rest on a further run, with no atom moved and the spins started along c. All the others leave it out.", "The polarisation is averaged over about 0.1 eV.", "Without a U, r²SCAN can turn an insulating oxide or halide with moments into a metal.", "r²SCAN can give a metal moments that are too large, or that the real one lacks, and can choose the wrong order."], "caution": "Some of these results are doubtful; see the notes after them.", "structure": {"cell": {"a": 6.502, "b": 6.549, "c": 3.053}, "sites": [["Cr", "2a", 0, 0, 0], ["Sn", "2c", 0.5, 0, 0.5], ["O", "4g", 0.2944, 0, 0], ["O", "4j", 0, 0.1817, 0.5]], "relaxed_in": "r²SCAN", "starting_structure": "a calculated one, made by putting other elements into a structure from the Materials Project or the Crystallography Open Database and relaxing it with the learned potential PET-OMat"}, "values": {"magnetic_order": "ferromagnetic", "kind_of_order_is_decided_in_this_method": true, "net_moment_μB_per_formula_unit": 2.0, "magnetisation_T": 0.36, "site_moments_μB": {"Cr": 1.85, "O2": -0.12}, "spin_polarisation_at_fermi_level_percent": 100, "whole_band_gap_of_the_insulating_spin_eV": 2.81, "with_spin_orbit": {"sizes_of_spin_moments_μB": {"Cr": 1.85}, "net_spin_moment_μB_per_formula_unit": 2.0}, "without_it_on_the_same_k_points": {"sizes_of_spin_moments_μB": {"Cr": 1.85}, "net_spin_moment_μB_per_formula_unit": 2.0}, "list_of_orders": [{"order": "parallel spins", "energy_meV_per_magnetic_atom": 0}, {"order": "spins opposed in none of the Cr–Cr pairs at 3.05 Å and 1/4 at 4.61 Å", "energy_meV_per_magnetic_atom": 7.8}, {"order": "spins opposed in none of the Cr–Cr pairs at 3.05 Å and half at 4.61 Å", "energy_meV_per_magnetic_atom": 14.4}, {"order": "spins opposed in none of the Cr–Cr pairs at 3.05 Å and all at 4.61 Å", "energy_meV_per_magnetic_atom": 38}, {"order": "spins opposed in all of the Cr–Cr pairs at 3.05 Å and all at 4.61 Å", "energy_meV_per_magnetic_atom": 90}]}, "ground_state": {"method": "r²SCAN", "program": "dft", "energy_above_hull_meV_per_atom": 89}, "notes_on_the_results": {"notes": ["By their coarse meshes of k-points, the list's energies can be several meV off.", "Another structure of this formula, one from Alexandria in space group P2_1/c, lies 16 meV per atom below the crystal.", "This is the lowest state found from 14 collinear starts. The list's distances and energies, per Cr, are from rougher runs with fewer k-points, on the structure relaxed from parallel spins. An order that turns over less often, as with two layers up and two down, or unevenly, as with one spin in four, lies closer to parallel spins, at +7.8 meV per Cr in the rougher runs, but isn't counted as the best other state. The list leaves out further states, from +87 up.", "It is a half-metal, with its gap in the minority spin."]}}